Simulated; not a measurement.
{"formula": "ThPuO4", "space_group": "R-3m", "property": "refractive index and optical absorption", "method": {"name": "r²SCAN by independent particles, moved to HSE06's gap, without excitons, local fields, phonons or spin–orbit coupling", "program": "dft", "known_error": "We have no test on magnets, and in our tests on 54 other crystals with direct gaps over 1.2 eV, it missed the refractive index measured below the gap by 3% on average."}, "notes": ["Spin–orbit coupling, which is left out, splits a partly filled f shell, and may change the gap and this spectrum markedly.", "The onsets share the error of HSE06's gap. In our tests on four magnetic dioxides of actinides, HSE06 missed the measured gap by 0.3 eV on average.", "Coordinates of k are in the reciprocal axes of the conventional cell.", "The remaining notes are on the crystal's structure and ground state.", "A partly filled 5f shell has several states in r²SCAN, and a calculation can end in one that is up to 0.1 eV per atom above the lowest, with another gap and another ranking of the magnetic orders.", "r²SCAN puts the filled 5f levels of plutonium too high and the empty ones too low, so the real gap may be much wider than r²SCAN's, as it was by 1.5 to 2 eV in our tests of three dioxides.", "With spin–orbit coupling a gap in r²SCAN is usually too narrow, so it needn't be nearer the real one than the gap without.", "r²SCAN can choose the wrong magnetic order, or give one to a crystal that really has none."], "caution": "Some of these results are doubtful; see the notes after them.", "values": {"refractive_index_at_long_wavelengths": 2.16, "electronic_permittivity": 4.65, "refractive_index_at_589_nm": 2.22, "refractive_index_at_589_nm_by_polarisation": {"across c": 2.26, "along c": 2.14}, "birefringence_at_long_wavelengths": 0.091, "birefringence_at_589_nm": 0.12, "abbe_number": 22, "onset_of_direct_absorption_at_1_per_μm_eV": 3.4, "onset_above_band_gap_eV": 0.44, "onset_of_direct_absorption_at_10_per_μm_eV": 3.48, "direct_absorption_at_589_nm_per_μm": 0, "efficiency_of_an_ideal_solar_cell_0.5_μm_thick_by_direct_absorption_percent": 1.5}, "structure": {"cell": {"a": 3.871, "c": 19.294}, "sites": [["Th", "3a", 0, 0, 0], ["Pu", "3b", 0, 0, 0.5], ["O", "6c", 0, 0, 0.1275], ["O", "6c", 0, 0, 0.3772]], "relaxed_in": "r²SCAN", "starting_structure": "a calculated one from the Alexandria database"}, "ground_state": {"method": "r²SCAN", "program": "dft", "energy_above_hull_meV_per_atom": 16, "magnetic_order": "ferromagnetic", "kind_of_order_is_decided_in_this_method": false}, "notes_on_the_results": {"notes": ["Every transition is moved up by 1.87 eV, which makes the least direct gap 3.30 eV, as in HSE06. The band gap in HSE06 is 2.97 eV, and without phonons nothing is absorbed between the two.", "The transition across r²SCAN's least direct gap, at the zone-boundary point k = (0.5, 0, 0.5), is forbidden or nearly so: its Kane energy 2|p|²/m is under 0.01 eV. No transition at that point up to 3.0 eV higher has a mean Kane energy of 1 eV.", "The polarisations' onsets lie close together: their spread, from where one reaches 1 per μm to where all do, is 0.04 eV.", "Up to 10 eV, the mean ε₂, smoothed by 0.1 eV, has 5 peaks, of which the lowest in energy and the most prominent are 1.7 at 3.6 eV, 2.0 at 4.0 eV, 3.6 at 6.9 eV and 4.9 at 8.9 eV.", "Sunlight (AM1.5G) offers 2.0 mA/cm² above the band gap of 2.97 eV, of which a film 500 nm thick on a mirror, with no reflection at its front, absorbs 0.6 by direct transitions. With only the radiative loss of a perfect absorber with that gap, a film's efficiency would be 1.5%. With so indirect a gap a real film also absorbs with a phonon's help, as silicon does, and could be far more efficient. That is as uncertain as the absorption near the edge.", "The shift exceeds the gap that it corrects, so the strength of the absorption near the edge is uncertain. Where that absorption is strong, the index is uncertain too, even at long wavelengths. In a magnet one shift for all transitions is crude, and those within an ion's own shell, which colour many such crystals, are missing. Its magnetic order, with its orbitals, has less symmetry than the given structure, and so adds to any difference between polarisations. Domains, or warmth, would average that part out. With Pu, spin–orbit coupling could lower the edge by anything from almost nothing to about 1.2 eV, and no value from this spectrum is corrected for that. If p, d or f levels of Pu form a band edge, spin–orbit coupling mixes them, which can brighten a weak or forbidden transition, though not one that parity forbids. r²SCAN misplaces the f levels of Pu, so the transitions from or to them are unreliable.", "The order of its spins splits polarisations that the given structure makes alike, so the spread of the onsets is unsure, and the birefringence may owe something to that order.", "The remaining notes are on the crystal's structure and ground state.", "The ground state's moments on plutonium are the spins alone, without the orbital moments that spin–orbit coupling brings. The real moments on plutonium, and their order, may be quite different, or they may vanish.", "Its orbitals stay ordered only under a strain of 1.5%, more than they cause, so that was kept, and its energy is a little above its minimum.", "A distortion to a lower symmetry strains the crystal by up to 1.1%, which is averaged out in the structure that is given."]}, "run_times": {"this_property": ["HSE06 single point with band energies (6 atoms, 81 k-points, bands at 10 k-points, spin-polarised): 6.5 min on 16 vCPUs (Intel Xeon).", "PBEsol+U single point, 2 runs (6 atoms, 32 k-points, spin-polarised): 7 to 52 s each on 4 vCPUs (Intel Xeon).", "PBEsol+U search for the lowest filling of the orbitals (6 atoms, 32 k-points, spin-polarised, light settings): 55 s on 4 vCPUs (Intel Xeon).", "HSE06 single point with band energies, with its SCF unconverged, 2 runs (6 atoms, 81 k-points, bands at 10 k-points, spin-polarised): 15 to 74 s each on 16 vCPUs.", "r²SCAN single point with independent-particle optics (6 atoms, 500 k-points, 43 empty bands, k·p interpolation between the k-points, spin-polarised): 5.8 min on 16 vCPUs (Intel Xeon).", "r²SCAN single point with independent-particle optics (6 atoms, 500 k-points, 1 k-point for the optics, 33 empty bands, spin-polarised): 8.7 min on 4 vCPUs (Intel Xeon).", "Together these used 4.4 vCPU-hours."]}}